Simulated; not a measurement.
{"material": "P6₄22 TaSi₂(0001) on Fm-3m VN(100)", "family": "joints between two conductors", "design": {"substrate": "VN", "film": "TaSi2", "fit": 1}, "method": "One abrupt interface between two stoichiometric slabs in vacuum, at 0 K, with the film strained to the substrate. Indices are on the axes of each space group's standard setting. Each crystal was relaxed beforehand in r²SCAN+rVV10 in VASP. The learned potential PET-MAD ranked its faces and endings, and with D3 chose the arrangement, and but for magnetic metals and some other magnets set the film's thinning and inner displacements and each slab's far face, which DFT holds as they are. r²SCAN+rVV10 in our DFT code (PAW, 480 eV, dipole correction) relaxed up to 6 Å on each side of the interface, and the same atoms of each slab alone, for up to three pairs of endings. The values are those of the pair with the highest work of separation less the cost of its two cuts, which is the potential's less what the bare slabs gain in DFT.", "check_against_measurements": {"summary": "The works were compared with published values for 30 pairs. The 6 pairs of solid elements, whose values rest on estimated surface energies, were 0.27 J/m² off (root mean square), but the 24 of a metal on a carbide, nitride or boride, mostly measured as liquid drops and then raised by 28% (the median by which the solid metals' calculated surface energies exceed their liquids' measured surface tensions), were 1.3 J/m² too high on average, and their differences hardly beat predicting none (1.15 against 1.26 J/m²). The work functions of 41 faces, nearly all of elements, were 0.31 eV off, and 0.11 eV too low on average. Works between other compounds, and the distance, are unchecked. About a fifth of the library was added after this comparison: most of its magnets, ordered alloys and semimetals, every crystal of over 24 atoms, and those with Pr, Nd or a noble gas.", "properties": {"work of separation": {"bar": "missed, with an error in a change of 1.18 J/m², against a bar of 0.45 and 1.44 for predicting no change", "least_change_taken_as_resolved": "1.45 J/m²"}, "contact potential": {"bar": "missed, with an error in a change of 0.41 eV, against a bar of 0.30 and 0.82 for predicting no change", "least_change_taken_as_resolved": "0.45 eV"}}}, "warnings": ["VN is taken to have no magnetic order, and so has no spin here, whether or not r²SCAN would give it a moment.", "Nothing tests how far the two crystals would react in time, or whether this interface could be grown. Other faces, endings or oxygen contents can give very different values."], "substrate": {"formula": "VN", "space_group": "Fm-3m", "lattice_lengths_A": [4.099, 4.099, 4.099], "face": "(100)", "cells_in_the_ending": 1, "outer_planes_before_relaxing": "VN, VN at 2.0 Å", "on_the_relaxed_bare_face": "each element's outermost atom lies at a depth of 0.0 Å for N and 0.3 Å for V", "bare_work_function_eV": 3.71}, "film": {"formula": "TaSi2", "space_group": "P6_422", "lattice_lengths_A": [4.767, 4.767, 6.553], "face": "(0001)", "cells_in_the_ending": 1, "outer_planes_before_relaxing": "TaSi₂, TaSi₂ at 2.2 Å", "on_the_relaxed_bare_face": "each element's outermost atom lies at a depth of 0.0 Å for Si and 0.2 Å for Ta", "note": "The lattice lengths are the unstrained crystal's, and the bare levels the strained film's.", "bare_work_function_eV": 4.34}, "fit": "5 cells of TaSi₂(0001) on 12 of VN(100), with [1-100] along [001], in 100.8 Å² and 234 atoms; the film is strained by +3.2% and −0.7% in the plane and −0.3% along its normal", "values": {"work_of_separation_J_per_m2": 2.42, "shortest_distance_across_A": 2.14, "contact_potential_eV": 0.62}, "standard_errors": {}, "definitions": {"work_of_separation_J_per_m2": "The energy to part the interface into two relaxed slabs, with the film still strained.", "shortest_distance_across_A": "The shortest distance between an atom of the substrate and one of the film.", "contact_potential_eV": "The film's work function less the substrate's, on the bare faces that join."}, "search": ["the learned potential PET-MAD, with D3's dispersion, relaxed 32 placings, and has a work of separation of 2.47 J/m² for this one", "VN ends, before relaxing and in one cell of its face, in VN, VN at 2.0 Å", "TaSi₂ ends, before relaxing and in one cell of its face, in TaSi₂, TaSi₂ at 2.2 Å", "TaSi₂ is chiral, and the search may have laid it in either hand"], "other_endings": [], "bonding": "shortest distance across 2.14 Å (Ta–N, the film's atom first); contacts within 1.17 times their covalent radii and 0.7 Å of both atoms' shortest: Ta–N 3.0 per nm² at 2.14–2.21 Å, Si–V 15.9 per nm² at 2.41–2.92 Å, Ta–V 4.0 per nm² at 2.78–2.89 Å", "structure": {"cell_A": [[5.797, 5.797, 0.0], [-11.595, 5.797, 0.0], [0.0, 0.0, 38.4]], "symbols": "V N V N V N V N V N V N V N V N V N V N V N V N V N V N V N V N V N V N V N V N V N V N V N V N V N V N V N V N V N V N V N V N V N V N V N V N V N V N V N V N V N V N V N V N V N V N V N V N V N V N V N V N V N V N V N V N V N V N V N V N V N V N V N V N V N V N V N V N V N V N V N V N Ta Si Si Ta Si Si Ta Si Si Ta Si Si Ta Si Si Ta Si Si Ta Si Si Ta Si Si Ta Si Si Ta Si Si Ta Si Si Ta Si Si Ta Si Si Ta Si Si Ta Si Si Ta Si Si Ta Si Si Ta Si Si Ta Si Si Ta Si Si Ta Si Si Ta Si Si Ta Si Si Ta Si Si Ta Si Si Ta Si Si Ta Si Si Ta Si Si Ta Si Si Ta Si Si", "substrate_atoms": 144, "positions_from_the_learned_potential_A": [[-7.25, 7.25, 7.67], [-8.69, 8.7, 7.42], [-8.69, 5.79, 9.47], [-7.24, 7.24, 9.58], [-7.25, 7.25, 11.62], [-8.7, 5.8, 11.62], [-8.5, 5.83, 13.66], [-7.19, 7.36, 13.61], [-7.23, 7.06, 15.59], [-8.7, 5.8, 15.76], [-8.59, 5.74, 18.06], [-7.25, 7.3, 17.58], [-4.35, 4.35, 7.67], [-5.79, 5.8, 7.42], [0.0, 8.69, 9.47], [-4.34, 4.35, 9.58], [-4.35, 4.35, 11.62], [-5.8, 2.9, 11.62], [-5.63, 2.9, 13.57], [-4.34, 4.43, 13.65], [-4.33, 4.25, 15.81], [-5.81, 2.92, 15.66], [0.13, 8.51, 17.64], [-4.32, 4.34, 17.62], [-4.35, 7.25, 7.67], [-5.79, 8.7, 7.42], [-5.8, 5.79, 9.47], [-4.34, 7.24, 9.58], [-4.35, 7.25, 11.62], [-5.8, 5.8, 11.62], [-5.91, 5.79, 13.68], [-4.32, 7.16, 13.62], [-4.28, 7.4, 15.62], [-5.74, 5.81, 15.76], [-5.87, 5.97, 17.95], [-4.35, 7.37, 17.65], [-4.35, 10.15, 7.67], [-11.59, 5.8, 7.42], [-5.8, 8.69, 9.47], [-4.34, 10.14, 9.58], [-4.35, 10.15, 11.62], [-5.8, 8.7, 11.62], [-5.56, 8.74, 13.6], [-4.29, 10.28, 13.61], [-4.26, 10.04, 15.61], [-5.8, 8.71, 15.6], [-5.73, 8.84, 17.53], [-4.32, 10.22, 17.59], [-1.45, 4.35, 7.67], [-2.89, 5.8, 7.42], [-2.9, 2.9, 9.47], [-1.45, 4.35, 9.58], [-1.45, 4.35, 11.62], [-2.9, 2.9, 11.62], [-3.09, 2.88, 13.62], [-1.47, 4.23, 13.66], [-1.42, 4.5, 15.65], [-2.83, 2.92, 15.72], [-2.83, 2.82, 17.93], [-1.51, 4.49, 17.9], [-1.45, 7.25, 7.67], [-2.89, 8.7, 7.42], [-2.9, 5.79, 9.47], [-1.45, 7.24, 9.58], [-1.45, 7.25, 11.62], [-2.9, 5.8, 11.62], [-2.76, 5.78, 13.64], [-1.45, 7.34, 13.63], [-1.41, 7.15, 15.65], [-2.92, 5.82, 15.69], [-2.87, 6.11, 17.67], [-1.4, 7.29, 17.64], [-7.25, 4.35, 7.67], [-8.69, 5.8, 7.42], [-2.9, 8.69, 9.47], [-7.24, 4.35, 9.58], [-7.25, 4.35, 11.62], [-2.9, 8.7, 11.62], [-3.01, 8.72, 13.67], [-7.22, 4.27, 13.66], [-7.24, 4.45, 15.65], [-2.81, 8.71, 15.73], [-2.99, 8.83, 18.18], [-7.13, 4.3, 17.9], [1.45, 1.45, 7.67], [0.0, 2.9, 7.42], [-5.8, 11.59, 9.47], [-10.14, 7.24, 9.58], [1.45, 1.45, 11.62], [0.0, 0.0, 11.62], [0.03, 0.22, 13.59], [-10.02, 7.27, 13.68], [1.39, 1.49, 15.78], [-5.76, 11.57, 15.61], [-0.01, 0.14, 17.58], [1.47, 1.5, 17.88], [1.45, 4.35, 7.67], [0.0, 5.8, 7.42], [0.0, 2.9, 9.47], [1.45, 4.35, 9.58], [1.45, 4.35, 11.62], [-0.0, 2.9, 11.62], [-0.0, 2.73, 13.65], [1.33, 4.33, 13.62], [1.55, 4.35, 15.68], [0.02, 2.98, 15.75], [-0.11, 3.02, 18.1], [1.46, 4.33, 17.63], [1.45, 7.25, 7.67], [-5.79, 2.9, 7.42], [0.0, 5.79, 9.47], [1.45, 7.24, 9.58], [1.45, 7.25, 11.62], [-0.0, 5.8, 11.62], [-0.2, 5.78, 13.68], [1.42, 7.13, 13.63], [1.48, 7.38, 15.66], [0.05, 5.8, 15.73], [0.15, 5.76, 18.19], [1.53, 7.18, 17.67], [4.35, 4.35, 7.67], [2.9, 5.8, 7.42], [-8.69, 8.69, 9.47], [-7.24, 10.14, 9.58], [4.35, 4.35, 11.62], [2.9, 2.9, 11.62], [2.92, 3.08, 13.61], [-7.12, 10.18, 13.58], [4.21, 4.35, 15.56], [-8.67, 8.64, 15.62], [2.94, 2.96, 17.59], [-7.2, 10.18, 17.51], [-1.45, 1.45, 7.67], [-2.89, 2.9, 7.42], [2.9, 5.79, 9.47], [-1.45, 1.45, 9.58], [-1.45, 1.45, 11.62], [2.9, 5.8, 11.62], [2.87, 5.61, 13.61], [-1.56, 1.44, 13.62], [-1.24, 1.52, 15.61], [2.93, 5.87, 15.62], [2.94, 5.67, 17.55], [-1.4, 1.47, 17.6], [4.37, 4.39, 30.87], [-4.51, 9.35, 30.97], [1.67, 5.23, 30.98], [2.05, 3.81, 28.78], [4.03, 5.78, 28.79], [-6.88, 8.79, 28.79], [2.63, 6.13, 26.65], [5.3, 5.42, 26.63], [-8.16, 9.16, 26.63], [4.37, 4.39, 24.43], [-4.46, 9.39, 24.47], [1.61, 5.2, 24.47], [2.06, 3.82, 22.31], [4.04, 5.8, 22.3], [-6.9, 8.79, 22.3], [2.56, 6.25, 20.26], [5.25, 5.31, 20.1], [-8.09, 9.27, 20.11], [0.89, 7.87, 30.87], [-2.19, 1.23, 30.97], [-1.81, 8.71, 30.98], [-1.43, 7.29, 28.78], [-5.25, 3.46, 28.79], [1.24, 6.47, 28.79], [-6.65, 3.81, 26.65], [-3.97, 3.1, 26.63], [-0.04, 6.84, 26.63], [0.89, 7.87, 24.44], [-2.14, 1.26, 24.47], [-1.88, 8.69, 24.47], [-1.43, 7.29, 22.34], [-5.28, 3.51, 22.3], [1.21, 6.49, 22.33], [-6.7, 3.96, 20.05], [-3.99, 3.11, 20.14], [-0.04, 7.12, 20.19], [-0.27, 3.23, 30.87], [-9.15, 8.19, 30.97], [-2.97, 4.07, 30.98], [-2.59, 2.65, 28.78], [-0.61, 4.62, 28.79], [0.08, 1.84, 28.79], [-2.01, 4.97, 26.65], [0.67, 4.26, 26.63], [-1.2, 2.2, 26.63], [-0.27, 3.23, 24.42], [-9.09, 8.22, 24.47], [-3.04, 4.05, 24.48], [-2.59, 2.66, 22.36], [-0.63, 4.63, 22.27], [0.12, 1.83, 22.27], [-1.96, 4.82, 20.05], [0.69, 4.22, 20.19], [-1.24, 2.14, 20.19], [-8.38, 5.55, 30.87], [-5.67, 4.71, 30.97], [0.51, 0.59, 30.98], [-4.91, 10.76, 28.78], [-8.73, 6.94, 28.79], [-8.04, 4.16, 28.79], [1.47, 1.49, 26.65], [-7.45, 6.58, 26.63], [-3.52, 10.32, 26.63], [-8.39, 5.55, 24.42], [-5.61, 4.74, 24.48], [0.43, 0.57, 24.47], [-4.91, 10.77, 22.31], [-8.77, 6.96, 22.27], [-8.02, 4.16, 22.26], [1.47, 1.49, 20.01], [-7.41, 6.64, 20.17], [-3.55, 10.36, 20.18], [-3.75, 6.71, 30.87], [-1.04, 5.87, 30.97], [-6.45, 7.55, 30.98], [-6.07, 6.13, 28.78], [-4.09, 8.1, 28.79], [-3.4, 5.31, 28.79], [-5.49, 8.45, 26.65], [-2.81, 7.73, 26.63], [-4.68, 5.68, 26.63], [-3.74, 6.71, 24.44], [-0.97, 5.9, 24.47], [-6.52, 7.52, 24.47], [-6.06, 6.13, 22.35], [-4.06, 8.1, 22.32], [-3.38, 5.28, 22.3], [-5.42, 8.34, 20.26], [-2.81, 7.46, 20.18], [-4.66, 5.68, 20.14]], "relaxed_positions_A": [[-7.25, 7.25, 7.67], [-8.69, 8.7, 7.42], [-8.69, 5.79, 9.47], [-7.24, 7.24, 9.58], [-7.25, 7.25, 11.62], [-8.7, 5.8, 11.62], [-8.51, 5.84, 13.73], [-7.21, 7.37, 13.59], [-7.26, 7.09, 15.56], [-8.74, 5.8, 15.79], [-8.62, 5.74, 18.12], [-7.29, 7.26, 17.6], [-4.35, 4.35, 7.67], [-5.79, 5.8, 7.42], [0.0, 8.69, 9.47], [-4.34, 4.35, 9.58], [-4.35, 4.35, 11.62], [-5.8, 2.9, 11.62], [-5.6, 2.89, 13.57], [-4.34, 4.44, 13.65], [-4.35, 4.21, 15.82], [-5.86, 2.94, 15.65], [-0.02, 8.49, 17.63], [-4.36, 4.32, 17.62], [-4.35, 7.25, 7.67], [-5.79, 8.7, 7.42], [-5.8, 5.79, 9.47], [-4.34, 7.24, 9.58], [-4.35, 7.25, 11.62], [-5.8, 5.8, 11.62], [-5.9, 5.81, 13.66], [-4.31, 7.14, 13.6], [-4.31, 7.33, 15.61], [-5.76, 5.79, 15.74], [-5.87, 5.97, 18.01], [-4.36, 7.31, 17.61], [-4.35, 10.15, 7.67], [-11.59, 5.8, 7.42], [-5.8, 8.69, 9.47], [-4.34, 10.14, 9.58], [-4.35, 10.15, 11.62], [-5.8, 8.7, 11.62], [-5.56, 8.72, 13.62], [-4.31, 10.28, 13.59], [-4.28, 10.02, 15.6], [-5.82, 8.69, 15.6], [-5.8, 8.74, 17.56], [-4.36, 10.18, 17.59], [-1.45, 4.35, 7.67], [-2.89, 5.8, 7.42], [-2.9, 2.9, 9.47], [-1.45, 4.35, 9.58], [-1.45, 4.35, 11.62], [-2.9, 2.9, 11.62], [-3.14, 2.85, 13.58], [-1.47, 4.17, 13.62], [-1.41, 4.41, 15.56], [-2.86, 2.9, 15.7], [-2.85, 2.76, 17.97], [-1.53, 4.45, 17.91], [-1.45, 7.25, 7.67], [-2.89, 8.7, 7.42], [-2.9, 5.79, 9.47], [-1.45, 7.24, 9.58], [-1.45, 7.25, 11.62], [-2.9, 5.8, 11.62], [-2.72, 5.76, 13.62], [-1.45, 7.33, 13.61], [-1.45, 7.23, 15.62], [-2.9, 5.77, 15.67], [-2.86, 6.04, 17.64], [-1.45, 7.26, 17.66], [-7.25, 4.35, 7.67], [-8.69, 5.8, 7.42], [-2.9, 8.69, 9.47], [-7.24, 4.35, 9.58], [-7.25, 4.35, 11.62], [-2.9, 8.7, 11.62], [-3.04, 8.7, 13.65], [-7.23, 4.27, 13.62], [-7.26, 4.46, 15.57], [-2.83, 8.71, 15.73], [-3.06, 8.78, 18.21], [-7.18, 4.27, 17.92], [1.45, 1.45, 7.67], [0.0, 2.9, 7.42], [-5.8, 11.59, 9.47], [-10.14, 7.24, 9.58], [1.45, 1.45, 11.62], [0.0, 0.0, 11.62], [0.03, 0.24, 13.63], [-10.0, 7.28, 13.65], [1.43, 1.45, 15.72], [-5.79, 11.56, 15.61], [-0.04, 0.08, 17.59], [1.43, 1.46, 17.86], [1.45, 4.35, 7.67], [0.0, 5.8, 7.42], [0.0, 2.9, 9.47], [1.45, 4.35, 9.58], [1.45, 4.35, 11.62], [0.0, 2.9, 11.62], [-0.02, 2.67, 13.65], [1.3, 4.32, 13.6], [1.45, 4.34, 15.64], [-0.0, 2.91, 15.74], [-0.1, 2.96, 18.15], [1.44, 4.3, 17.61], [1.45, 7.25, 7.67], [-5.79, 2.9, 7.42], [0.0, 5.79, 9.47], [1.45, 7.24, 9.58], [1.45, 7.25, 11.62], [0.0, 5.8, 11.62], [-0.21, 5.74, 13.7], [1.41, 7.1, 13.62], [1.44, 7.39, 15.64], [-0.01, 5.81, 15.73], [0.15, 5.72, 18.2], [1.45, 7.17, 17.59], [4.35, 4.35, 7.67], [2.9, 5.8, 7.42], [-8.69, 8.69, 9.47], [-7.24, 10.14, 9.58], [4.35, 4.35, 11.62], [2.9, 2.9, 11.62], [2.92, 3.13, 13.6], [-7.09, 10.17, 13.57], [4.26, 4.33, 15.53], [-8.7, 8.67, 15.62], [2.95, 2.92, 17.6], [-7.25, 10.16, 17.53], [-1.45, 1.45, 7.67], [-2.89, 2.9, 7.42], [2.9, 5.79, 9.47], [-1.45, 1.45, 9.58], [-1.45, 1.45, 11.62], [2.9, 5.8, 11.62], [2.87, 5.56, 13.64], [-1.6, 1.43, 13.59], [-1.34, 1.49, 15.59], [2.88, 5.82, 15.61], [2.91, 5.74, 17.55], [-1.42, 1.45, 17.6], [4.35, 4.35, 30.94], [-4.54, 9.32, 31.04], [1.65, 5.19, 31.05], [2.03, 3.77, 28.85], [4.0, 5.75, 28.86], [-6.9, 8.76, 28.86], [2.61, 6.09, 26.72], [5.28, 5.38, 26.7], [-8.18, 9.13, 26.7], [4.34, 4.36, 24.5], [-4.47, 9.35, 24.52], [1.57, 5.15, 24.52], [2.04, 3.78, 22.34], [4.0, 5.76, 22.34], [-6.9, 8.75, 22.34], [2.53, 6.22, 20.28], [5.19, 5.31, 20.1], [-8.09, 9.21, 20.11], [0.87, 7.83, 30.94], [-2.22, 1.2, 31.04], [-1.83, 8.67, 31.05], [-1.45, 7.25, 28.85], [-5.27, 3.43, 28.86], [1.22, 6.44, 28.86], [-6.67, 3.77, 26.72], [-4.0, 3.06, 26.7], [-0.06, 6.81, 26.7], [0.86, 7.84, 24.51], [-2.14, 1.23, 24.53], [-1.92, 8.64, 24.52], [-1.45, 7.25, 22.37], [-5.3, 3.47, 22.33], [1.18, 6.43, 22.36], [-6.76, 3.93, 20.06], [-4.0, 3.03, 20.17], [-0.05, 7.07, 20.19], [-0.29, 3.19, 30.94], [-9.18, 8.16, 31.04], [-2.99, 4.04, 31.05], [-2.61, 2.61, 28.85], [-0.64, 4.59, 28.86], [0.06, 1.8, 28.86], [-2.03, 4.93, 26.72], [0.64, 4.22, 26.7], [-1.22, 2.17, 26.7], [-0.28, 3.19, 24.49], [-9.11, 8.18, 24.51], [-3.08, 4.01, 24.53], [-2.61, 2.63, 22.4], [-0.65, 4.59, 22.3], [0.09, 1.79, 22.31], [-1.95, 4.78, 20.05], [0.68, 4.2, 20.18], [-1.27, 2.11, 20.2], [-8.41, 5.51, 30.94], [-5.7, 4.68, 31.04], [0.49, 0.56, 31.05], [-4.93, 10.73, 28.85], [-8.75, 6.91, 28.86], [-8.06, 4.12, 28.86], [1.45, 1.46, 26.72], [-7.47, 6.54, 26.7], [-3.54, 10.29, 26.7], [-8.41, 5.52, 24.49], [-5.62, 4.7, 24.53], [0.4, 0.53, 24.51], [-4.95, 10.73, 22.34], [-8.79, 6.92, 22.31], [-8.06, 4.12, 22.3], [1.45, 1.46, 19.99], [-7.43, 6.6, 20.19], [-3.59, 10.32, 20.18], [-3.77, 6.67, 30.94], [-1.06, 5.84, 31.04], [-6.47, 7.51, 31.05], [-6.09, 6.09, 28.85], [-4.11, 8.07, 28.86], [-3.42, 5.28, 28.86], [-5.51, 8.41, 26.72], [-2.84, 7.7, 26.7], [-4.7, 5.65, 26.7], [-3.76, 6.67, 24.51], [-0.98, 5.86, 24.52], [-6.56, 7.48, 24.53], [-6.1, 6.08, 22.4], [-4.08, 8.07, 22.37], [-3.39, 5.24, 22.33], [-5.44, 8.29, 20.28], [-2.85, 7.44, 20.19], [-4.7, 5.67, 20.18]], "largest_force_eV_per_A": 0.052}, "run_times": ["structure search with the learned potential PET-MAD and D3 (234 atoms): 440 s on 16 vCPUs (AMD EPYC).", "r²SCAN+rVV10 relaxation of a slab in our DFT code, 3 runs (90 to 234 atoms): 101 to 804 s each on 16 vCPUs (AMD EPYC, Intel Xeon).", "r²SCAN+rVV10 single point of a slab in our DFT code (234 atoms): 306 s on 60 vCPUs (Intel Xeon).", "r²SCAN+rVV10 single point of a slab in our DFT code, 2 runs (90 to 144 atoms): 75 to 240 s each on 16 vCPUs (AMD EPYC, Intel Xeon)."]}